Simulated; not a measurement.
{"formula": "BaIrGa4", "space_group": "Pmma", "property": "relaxed structure and formation energy", "method": {"name": "r²SCAN", "program": "dft", "known_error": "On alloys and other crystals with few anions or none in our tests, it missed measured formation enthalpies by 0.05 eV per atom and volumes by 1.5% on average. Its competing phases and elements may have used any of our builds. Put on one zero, their energies agreed within 0.13 meV per atom in nine of ten, but about one magnetic run in fifty ended in another state."}, "notes": ["A learned potential took the relaxation's first steps, and DFT finished it. No distortion of lower symmetry was looked for, except any that an order of spins or orbitals brings, so the crystal may be unstable against one.", "The values with spin–orbit coupling rest on a further run, with no atom moved. All the others leave it out.", "The hull is built from a list of measured and predicted phases of these elements, in the same method. Most of those were relaxed by a learned potential and then loosely by DFT, which in a few left the potential's cell as it was.", "In our tests the cohesive energies of 22 transition metals missed by 0.4 eV per atom on average, and a compound carries its elements' errors in proportion.", "The states at the Fermi level are averaged over about 0.1 eV.", "A label such as Ga1 counts that element's sites, in the structure's order.", "The formation energy is relative to bcc Ba, fcc Ir and α-Ga.", "Our list of phases has no other structure of this formula, so none was compared."], "structure": {"cell": {"a": 7.914, "b": 4.156, "c": 7.746}, "sites": [["Ba", "2e", 0.25, 0, 0.3948], ["Ir", "2e", 0.25, 0, 0.8312], ["Ga", "2a", 0, 0, 0], ["Ga", "2f", 0.25, 0.5, 0.0607], ["Ga", "4j", 0.0704, 0.5, 0.7345]], "relaxed_in": "r²SCAN", "before_relaxation": {"source": "a calculated one, made by putting other elements into a structure from the Materials Project or the Crystallography Open Database and relaxing it with the learned potential PET-OMat", "space_group": "Pmma", "cell": {"a": 7.956, "b": 4.245, "c": 7.694}, "sites": [["Ba", "2e", 0.25, 0, 0.3888], ["Ir", "2e", 0.25, 0, 0.8244], ["Ga", "2a", 0, 0, 0], ["Ga", "2f", 0.25, 0.5, 0.0547], ["Ga", "4j", 0.0718, 0.5, 0.7206]]}}, "values": {"formation_energy_eV_per_atom": -0.521, "energy_above_hull_meV_per_atom": 36, "cohesive_energy_eV_per_atom": 3.94, "band_gap_eV": 0.0, "states_at_fermi_level_per_eV_per_atom": 0.33, "unenhanced_sommerfeld_coefficient_mJ_per_K2_per_mol_of_atoms": 0.78, "density_g_per_cm3": 7.93, "volume_Å3_per_atom": 21.23, "magnetic_order": "none", "formation_energy_with_spin_orbit_eV_per_atom": -0.517, "band_gap_with_spin_orbit_eV": 0.0, "states_at_fermi_level_with_spin_orbit_per_eV_per_atom": 0.34, "dimensions_of_bonding": 3, "is_polar": false, "nearest_neighbours_Å": {"Ir–Ga": 2.37, "Ba–Ga": 3.32}, "neighbours": {"Ba": "12 Ga (2 at 3.32, 4 at 3.43 and 6 at 3.64 Å) and 1 Ir at 3.38 Å", "Ir": "8 Ga (2 at 2.37, 4 at 2.63 and 2 at 2.73 Å) and 1 Ba at 3.38 Å", "Ga1": "2 Ir at 2.37 Å (180° apart), 8 Ga (4 at 2.91 and 4 at 2.98 Å) and 2 Ba at 3.64 Å", "Ga2": "2 Ir at 2.73 Å, 8 Ga (2 at 2.90, 4 at 2.91 and 2 at 2.99 Å) and 2 Ba at 3.32 Å", "Ga3": "2 Ir at 2.63 Å, 5 Ga at 2.84 to 2.99 Å and 4 Ba (2 at 3.43 and 2 at 3.64 Å)"}, "lowest_mixture_of_other_formulas": [{"formula": "BaGa4", "space_group": "I4/mmm", "share_of_atoms": 0.5, "formation_energy_eV_per_atom": -0.509, "structure_is_from": "the Materials Project"}, {"formula": "BaIr2Ga3", "space_group": "Cmcm", "share_of_atoms": 0.4, "formation_energy_eV_per_atom": -0.632, "structure_is_from": "OQMD"}, {"formula": "IrGa2", "space_group": "Cmcm", "share_of_atoms": 0.1, "formation_energy_eV_per_atom": -0.499, "structure_is_from": "the Materials Project"}], "energy_above_that_mixture_meV_per_atom": 36}, "notes_on_the_results": {"notes": ["The relaxed crystal is itself among the listed phases, one built by analogy with a form of BaIrIn₄.", "No lower state came from starting with parallel or opposed spins."]}, "run_times": {"relaxation_and_ground_state": ["r²SCAN single point, 5 runs (12 atoms): from 14 s (144 k-points, light settings) to 41 s (144 k-points, spin-polarised, light settings) on 4 vCPUs (AMD EPYC), summing to 2.0 min.", "r²SCAN single point, 5 runs: from 9 s to 16 s (both of those: 24 atoms, 72 k-points, spin-polarised, light settings) on 16 vCPUs (AMD EPYC), summing to 66 s.", "r²SCAN relaxation, 2 runs (12 atoms): 11 s (160 k-points, 5 steps) and 17 s (350 k-points, 4 steps) on 16 vCPUs (AMD EPYC).", "r²SCAN single point with band energies (12 atoms, 192 k-points, bands at 170 k-points): 14 s on 16 vCPUs (AMD EPYC).", "r²SCAN single point with density of states (12 atoms, 72 k-points, 576-point k-mesh for the density of states): 14 s on 16 vCPUs (AMD EPYC).", "r²SCAN+SOC single point with density of states (12 atoms, 72 k-points, 576-point k-mesh for the density of states): 34 s on 16 vCPUs (AMD EPYC).", "Together these used 50 vCPU-minutes."]}}